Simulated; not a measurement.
{"formula": "NbRh3", "space_group": "Pm-3m", "property": "the formation energy and the cohesive energy", "method": {"name": "the RPA on formation and cohesion, starting from the crystal as relaxed in r²SCAN", "program": "VASP 6.6.1", "as_run": ["VASP calculated the energy by the RPA, with exact exchange, on r²SCAN's orbitals, for the structure that r²SCAN relaxed, and moved no atom."], "by_quantity": ["formation energy, cohesive energy: RPA"], "in_general": "Exact exchange plus correlation in the random-phase approximation (RPA), on r²SCAN's orbitals, for the relaxed crystal, its elements and most free atoms, without vibrations. It takes metals and magnets. In our tests it missed 41 measured formation enthalpies by 0.05 eV per atom on average, and r²SCAN by 0.07. Twelve light insulators' cohesive energies were 0.1 to 0.4 eV per atom below the measurements in Goldzak et al. (2022). VASP gives the exchange and correlation energies. In a second check, our DFT code repeats them for the crystal and most elements, but no free atom. Our own scripts combine and extrapolate runs with several cutoffs, k-meshes, boxes and frozen cores.", "caveats": ["The error is judged from the changes with the k-mesh and from tests against a second program. The cohesive energy's error also has an allowance for the free atoms, which is largest, and partly a guess, for an open d shell. Both errors leave out the RPA's own error.", "The RPA's orbitals, r²SCAN's and not PBEsol's, were chosen here partly because they matched measured energies and volumes slightly better, in tests that may have included this crystal."]}, "notes": ["VASP calculated the energy by the RPA, with exact exchange, on r²SCAN's orbitals, for the structure that r²SCAN relaxed, and moved no atom.", "The error is judged from the changes with the k-mesh and from tests against a second program. The cohesive energy's error also has an allowance for the free atoms, which is largest, and partly a guess, for an open d shell. Both errors leave out the RPA's own error. Between two forms of one formula the elements cancel, which usually leaves an error of 0.01 to 0.025 eV per atom. The calculations went as far as 125 k-points for NbRh₃."], "structure": {"cell": {"a": 3.866}, "sites": [["Nb", "1a", 0, 0, 0], ["Rh", "3c", 0, 0.5, 0.5]], "relaxed_in": "r²SCAN", "starting_structure": "a measured one from the Crystallography Open Database"}, "values": {"formation_energy_by_the_RPA_in_eV_per_atom": -0.55, "cohesive_energy_by_the_RPA_in_eV_per_atom": 6.53}, "notes_on_the_results": {"notes": ["Formation energy by the RPA: −0.55 ± 0.03 eV per atom, from bcc Nb (space group Im-3m) and fcc Rh (space group Fm-3m), whose energies were found beforehand. Solid Nb and Rh are as r²SCAN+rVV10 relaxed them.", "r²SCAN itself gives a formation energy of −0.575 eV per atom.", "Cohesive energy by the RPA: 6.53 ± 0.21 eV per atom, from free atoms, without zero-point motion. For comparison, it gives 7.0 ± 0.3 for bcc Nb and 5.7 ± 0.3 for fcc Rh, in eV per atom.", "r²SCAN itself gives a cohesive energy of 6.26 eV per atom. On the same structure as the RPA, exact exchange alone gives −0.6 eV per atom, so that without correlation the crystal wouldn't be bound."], "on_the_method": {"uncertainty_of_the_calculation": {"formation energy": "0.03 eV per atom", "cohesive energy": "0.21 eV per atom"}}}, "run_times": {"this_calculation": ["Choice of k-meshes: 1 s on 4 vCPUs (AMD EPYC).", "VASP, r²SCAN ground state (4 atoms, 18×18×18 k-mesh): 84 s on 16 vCPUs (Intel Xeon).", "VASP, RPA@r²SCAN total energy with its ground state (4 atoms, 3×3×3 k-mesh, 460 eV cutoff, all bands, 307 eV response cutoff): 7.5 min on 32 vCPUs (AMD EPYC).", "VASP, RPA@r²SCAN total energy at reduced cutoffs with its ground state, 2 runs (4 atoms, 380 eV cutoff, bands to 220 eV, 150 eV response cutoff): 79 s (3×3×3 k-mesh) and 5.9 min (4×4×4 k-mesh) on 16 vCPUs (AMD EPYC).", "VASP, RPA@r²SCAN total energy at reduced cutoffs with its ground state (4 atoms, 5×5×5 k-mesh, 380 eV cutoff, bands to 220 eV, 150 eV response cutoff): 4.8 min on 32 vCPUs (Intel Xeon).", "Together these used 8.8 vCPU-hours."]}}